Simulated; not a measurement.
{"formula": "HfMnRh2", "space_group": "P4/mmm", "property": "Bader charges", "method": {"name": "r²SCAN, with Bader's analysis of the density", "program": "our DFT code", "known_error": "In our tests on over 100 crystals, our DFT code's and VASP's mean charges of an element differed by 0.01 e in the median, and by about 0.3 e at most, in perchlorates, where our DFT code's match a calculation with all the electrons."}, "notes": ["A Bader charge is not an oxidation state: in a salt it's usually smaller, and in an alloy it also counts how the atoms share the space.", "Our own script averages the atoms' charges, and gives any maximum of the density on a bond between two like atoms of a non-metal or metalloid to those atoms.", "Electrons between the atoms, as in an electride, count as an atom's unless the density has a maximum there.", "The values leave out spin–orbit coupling.", "The remaining notes are on the crystal's structure and ground state.", "r²SCAN can give a metal moments that are too large, or that the real one lacks, and can choose the wrong order."], "values": {"mean_charges_e": {"Hf": 1.69, "Mn": 0.71, "Rh": -1.2}, "mean_basin_volumes_Å3": {"Hf": 12.4, "Mn": 11.5, "Rh": 19.2}}, "structure": {"cell": {"a": 4.306, "c": 3.359}, "sites": [["Hf", "1a", 0, 0, 0], ["Mn", "1c", 0.5, 0.5, 0], ["Rh", "2e", 0, 0.5, 0.5]], "relaxed_in": "r²SCAN", "starting_structure": "a calculated one from the Open Quantum Materials Database"}, "ground_state": {"method": "r²SCAN", "program": "our DFT code", "energy_above_hull_meV_per_atom": 0, "magnetic_order": "ferromagnetic"}, "run_times": {"this_property": ["Our DFT code, r²SCAN single point with Bader charges (4 atoms, 3,328 k-points, spin-polarised): 87 s on 4 vCPUs (AMD EPYC)."]}}